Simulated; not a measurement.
{"formula": "NiPt3Cu2", "space_group": "P4/mmm", "property": "orbital make-up of the electronic states", "method": {"name": "r²SCAN, with Löwdin's projections of the states", "program": "our DFT code", "known_error": "In our tests on 61 crystals, our DFT code and VASP agreed within 0.05 eV on a centre and 1 point on a share nine times in ten, but another choice of orbitals often changes a share by 10 to 60% of itself, and typically moves a centre by 0.1 eV, or by 0.3 for an early metal's d and 0.7 for a metal's p."}, "notes": ["Our DFT code projects the states on free atoms' orbitals, made orthogonal by Löwdin's method, and our own script averages over energy, so counts and shares are approximate.", "A shell's centre is the mean energy of the middle 80% of its filled states, over all its element's atoms, and its marks are the means around their 10% and 90% points. Its count includes its share of the bonds, so a formally empty shell has one too.", "Energies are from the Fermi level, and states are counted down to −12 eV. A shell may have gaps between its marks, so its centre is a mean and needn't be a level. Weight in a distant band can pull a mark far out, and the centre too.", "Densities of states are of both spins, and are converged to about 5%, except beside narrow peaks and in dips. Those at the Fermi level are averaged over about 0.1 eV, so beside a steep edge they take in its tail.", "The rest of the states lies in shells that aren't named, such as most elements' outer s, or in no orbital, as between the atoms. Most metals' empty p shells aren't projected on, so their neighbours' counts and shares take in part of that weight.", "These states are calculated without spin–orbit coupling, which would split Pt 5d.", "The remaining notes are on the crystal's structure and ground state.", "r²SCAN can give a metal moments that are too large, or that the real one lacks, and can choose the wrong order."], "caution": "The crystal's structure or ground state is in some doubt; see the notes after the results.", "values": {"filled_shells": {"Ni 3d": {"electrons_per_atom": 8.7, "centre_eV": -2.3, "lower_mark_eV": -4.7, "upper_mark_eV": -0.7}, "Pt 5d": {"electrons_per_atom": 9.1, "centre_eV": -3.29, "lower_mark_eV": -5.7, "upper_mark_eV": -0.7}, "Cu 3d": {"electrons_per_atom": 9.7, "centre_eV": -2.42, "lower_mark_eV": -4.3, "upper_mark_eV": -1.0}}, "states_at_the_fermi_level_per_eV_per_atom": 0.68, "mean_states_per_eV_per_atom_in_ranges_from_the_fermi_level": {"−1.5 to 0 eV": 1.54, "−0.3 to 0 eV": 0.77, "0 to 0.3 eV": 0.65, "0 to 1.5 eV": 0.42}, "shares_at_the_fermi_level_percent": {"Pt 5d": 43, "Ni 3d": 26, "Cu 3d": 14, "the rest": 16}, "states_at_the_fermi_level_per_eV_per_atom_of_its_element": {"Ni 3d": 1.06, "Pt 5d": 0.59, "Cu 3d": 0.29}}, "structure": {"cell": {"a": 2.742, "c": 10.671}, "sites": [["Ni", "1a", 0, 0, 0], ["Pt", "1d", 0.5, 0.5, 0.5], ["Pt", "2h", 0.5, 0.5, 0.1624], ["Cu", "2g", 0, 0, 0.3324]], "relaxed_in": "r²SCAN", "starting_structure": "a calculated one from the Alexandria database"}, "ground_state": {"method": "r²SCAN", "program": "our DFT code", "energy_above_hull_meV_per_atom": 12, "magnetic_order": "antiferromagnetic", "kind_of_order_is_decided_in_this_method": false}, "notes_on_the_results": {"notes": ["Within 1.5 eV of the Fermi level the density of states, per eV and atom and averaged over about 0.1 eV, is highest (2.32) at −1.45 eV. Within 1.5 eV of the Fermi level it is lowest (0.20) at the upper end of that range.", "The remaining notes are on the crystal's structure and ground state.", "The magnetic order is undecided, since the lowest states are too close to rank with confidence."]}, "run_times": {"this_property": ["Our DFT code, r²SCAN single point with density of states (24 atoms, 507 k-points, 1,728-point k-mesh for the density of states, spin-polarised): 2.5 min on 16 vCPUs (AMD EPYC)."]}}